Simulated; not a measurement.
{"material": "amorphous SiO₂/largely crystalline HfO₂ with an oxide layer of 75% Na and 25% Tb", "family": "dipole layers between amorphous silica and largely crystalline hafnia", "design": {"dopant": "Na", "codopant": "Tb", "share": 25}, "added_cations_1e14_per_cm2": {"Na": 5.44, "Tb": 1.81}, "method": "Learned potentials made this structure. NEP89 quenched the two films, and PET-MAD relaxed them, and then, with every mass set to 25 u, melted the middle of the stack at 5000 K, held it at 3200 K for 4.5 ps, cooled it to 1400 K in 9 ps and then to 100 K, and relaxed it. r²SCAN in our DFT code at 500 eV (PAW, Γ point, dipole correction) then relaxed it for up to 12 steps, towards 0.12 eV/Å. Atoms tagged 0 stayed where the potentials put them, and those tagged 2 moved as one body. The undoped stacks' and crystalline oxides' values were calculated beforehand in our DFT code, with the same PAW files. A threshold shift is the vacuum step of a blank, which is the same stack with a layer of HfO₂, less this stack's. The learned potential is poor for open 4f shells, so it melted Y in place of Tb, and only the DFT relaxation tells the two apart. There Tb is trivalent, with its 4f electrons held in the core, so their levels are left out of the gap.", "check_against_measurements": "This method missed its check: for six elements, differences between mean shifts were 0.32 V off, where 0.25 was allowed and predicting no change gives 0.44. That supports a large change's direction, and not its size. The other quantities are unchecked. No measured shift was compared for Na. No measured shift was compared for Tb.", "limits": "There is no silicon channel, gate metal or fixed charge, and the layer was put at the interface by hand. The potentials have no explicit long-range electrostatics. PET-MAD's energies favour large dipoles more than r²SCAN's do, so it probably exaggerates differences between layers. The slab's free faces can set its gap. The melt's height is fixed by an assumed volume for each oxide, which the added thickness mostly repeats.", "note": "This is one small glass. Its step scatters from glass to glass by 0.6 to 1.2 V, depending on the layer, so only the mean of many is a prediction. A state's shares are as our DFT code divides it among the atoms, and another division would give other shares.", "caution": "Some of these results are doubtful; see the notes after them.", "zero_of_the_shifts": "The blank only adds HfO₂ to HfO₂, which should shift nothing, yet its vacuum step lies 0.26 ± 0.05 V from that of the stack with no layer, for an unknown cause. So the zero of these shifts is unsure by about that much, and those from the blank were mostly more negative than the measured ones.", "threshold_shift_of_all_cells_V": {"mean": -1.317, "standard_error": 0.083, "cells": 126, "mean_from_the_stack_with_no_layer": -1.059}, "r2SCAN": {"vacuum_step_hafnia_less_silica_eV": 0.142, "slab_gap_eV": 3.661, "highest_filled_state_shares": {"O": 0.95, "Si": 0.0, "Hf": 0.03, "Na": 0.01, "Tb": 0.0}, "lowest_empty_state_shares": {"O": 0.69, "Si": 0.2, "Hf": 0.0, "Na": 0.08, "Tb": 0.03}, "threshold_shift_V": -1.233, "largest_force_left_eV_per_angstrom": 0.075, "dopants": {"Na": {"effective_coordination_number": 4.13, "oxygen_bond_angstrom": 2.361, "share_of_its_oxygens_on_Si": 0.59, "share_of_its_oxygens_on_Hf": 0.45}, "Tb": {"effective_coordination_number": 5.08, "oxygen_bond_angstrom": 2.251, "share_of_its_oxygens_on_Si": 0.45, "share_of_its_oxygens_on_Hf": 0.73}}, "Si_O_Si_bridges": 44, "oxygens_on_one_Si": 8, "O_O_bonds": 0}, "structure_from_the_learned_potentials": {"cell_angstrom": [10.5, 10.5, 28.0], "elements": "O O O Si O O Si Si O O O O O O Si O O Si Si O O O Si O O Si Si Si Si O O O Si Si O O O O O O O O O Si O Si O O O O O O Si Si Si O Si O Si O Si O O Si O Si Si O O O O O O O Hf Hf O O O Hf O O O Hf O Hf Hf O O O O Hf O Hf O O Hf O Hf O Hf O O Hf O Hf O O O O O O Hf O O O O Hf Hf Hf O O O O O Hf O Hf O O O Hf Hf Hf O O Hf O Hf O O O O O O Na O O Na O Na Na Tb O Na Na O Tb", "tags": "01010100010011000111100111110000001010000111001100110011100000001111001121211112211112222111111121111222212212222111221122211112121121122122112111111111111111", "positions_angstrom": [[1.491, 1.993, 8.759], [2.112, 4.312, 10.018], [9.067, 2.102, 5.253], [5.863, 9.669, 10.92], [9.126, 8.83, 7.41], [2.409, 5.952, 12.144], [10.117, 4.784, 8.134], [3.852, 3.66, 6.422], [1.049, 8.034, 7.477], [5.347, 8.338, 10.075], [8.272, 7.332, 5.41], [5.706, 0.946, 7.98], [7.584, 2.225, 9.57], [0.44, 10.091, 8.934], [5.2, 6.271, 7.036], [8.322, 10.027, 5.215], [3.523, 3.583, 7.982], [0.824, 0.908, 9.758], [1.424, 4.934, 11.323], [0.32, 5.932, 10.722], [6.544, 9.474, 12.364], [2.605, 4.09, 5.509], [10.39, 8.672, 8.413], [1.89, 0.566, 10.957], [9.47, 4.823, 13.772], [8.938, 2.86, 10.241], [6.448, 9.394, 14.075], [9.863, 3.48, 12.985], [1.323, 4.971, 5.884], [8.034, 4.657, 5.607], [4.728, 7.453, 6.03], [4.507, 6.543, 8.484], [7.152, 0.854, 8.731], [3.943, 8.838, 6.326], [2.781, 7.794, 10.246], [4.949, 4.838, 6.332], [9.591, 4.231, 9.589], [9.481, 3.463, 7.43], [6.614, 1.457, 5.534], [8.233, 0.871, 7.512], [0.058, 4.29, 5.144], [7.044, 10.183, 9.854], [0.816, 3.75, 12.223], [3.996, 7.934, 9.197], [1.112, 4.947, 7.512], [1.286, 8.006, 5.865], [9.991, 1.612, 10.341], [3.688, 2.324, 10.263], [4.82, 10.1, 5.9], [6.773, 6.34, 7.297], [8.652, 3.332, 11.772], [9.745, 7.926, 9.688], [9.26, 3.594, 5.813], [5.319, 1.043, 6.389], [2.689, 3.042, 9.228], [3.167, 8.379, 12.871], [3.411, 1.163, 11.364], [9.29, 6.03, 7.495], [9.034, 8.709, 5.786], [0.013, 8.662, 5.136], [8.076, 6.075, 6.414], [2.578, 8.879, 5.476], [1.52, 6.485, 5.387], [8.101, 0.973, 5.889], [7.372, 0.063, 14.773], [2.295, 7.589, 11.829], [10.008, 7.251, 11.183], [0.711, 8.086, 11.941], [3.565, 8.89, 7.905], [4.25, 2.17, 5.993], [4.579, 0.105, 10.99], [8.612, 6.997, 11.881], [6.962, 5.423, 22.157], [6.558, 3.87, 14.259], [4.25, 5.66, 22.257], [4.622, 9.33, 18.445], [10.016, 3.623, 18.235], [5.422, 4.957, 17.115], [0.172, 5.556, 16.949], [4.367, 1.758, 22.296], [8.274, 0.309, 22.299], [2.488, 3.163, 15.588], [7.387, 4.269, 19.007], [1.522, 7.102, 17.337], [8.708, 10.436, 17.477], [7.032, 7.351, 21.471], [1.468, 3.616, 20.688], [5.328, 7.373, 22.69], [0.048, 3.541, 22.276], [0.3, 8.757, 16.871], [8.088, 2.274, 16.878], [1.408, 3.807, 17.118], [4.694, 7.032, 15.3], [1.712, 10.358, 17.147], [8.396, 1.384, 19.942], [5.583, 2.008, 16.204], [9.624, 9.131, 22.092], [0.564, 10.329, 18.937], [4.023, 5.521, 18.484], [0.705, 1.671, 16.984], [9.62, 1.675, 18.317], [8.091, 8.109, 22.864], [8.377, 6.233, 20.326], [9.24, 5.16, 21.851], [5.757, 2.007, 20.864], [6.826, 0.524, 16.838], [2.781, 2.167, 21.215], [4.96, 5.448, 20.442], [4.916, 9.84, 14.437], [2.396, 5.073, 21.694], [3.045, 0.05, 22.456], [8.549, 9.064, 20.382], [6.452, 3.929, 20.709], [2.733, 5.462, 16.964], [3.394, 9.585, 20.122], [2.458, 3.833, 18.887], [10.323, 6.82, 22.337], [4.24, 8.987, 21.926], [6.267, 7.077, 16.552], [9.422, 8.769, 18.431], [4.697, 3.708, 22.771], [5.558, 0.068, 22.417], [8.085, 3.348, 21.755], [3.497, 0.463, 17.719], [2.553, 6.744, 19.233], [9.184, 5.521, 18.552], [8.175, 7.311, 17.809], [9.451, 1.852, 21.633], [5.078, 7.259, 18.279], [0.272, 0.403, 22.244], [0.087, 7.21, 18.993], [6.757, 3.746, 16.226], [6.894, 0.168, 20.791], [3.325, 8.445, 14.922], [2.223, 10.351, 15.161], [2.943, 7.401, 22.152], [1.754, 0.271, 20.723], [5.995, 9.138, 16.827], [1.36, 6.878, 20.945], [5.865, 8.822, 20.523], [0.41, 1.942, 20.143], [0.072, 5.113, 20.27], [0.902, 8.847, 21.06], [6.138, 0.246, 18.785], [9.865, 2.074, 13.697], [7.44, 1.909, 13.336], [1.808, 7.224, 15.217], [3.012, 8.594, 17.148], [9.536, 0.742, 15.349], [7.642, 5.622, 15.885], [7.485, 7.408, 9.508], [10.221, 6.598, 14.958], [7.538, 5.764, 13.678], [7.02, 7.91, 14.497], [3.246, 5.254, 14.762], [1.142, 0.72, 13.213], [3.387, 1.595, 12.878], [3.752, 1.494, 15.059]]}, "structure_after_r2SCAN": {"cell_angstrom": [10.5, 10.5, 28.0], "elements": "O O O Si O O Si Si O O O O O O Si O O Si Si O O O Si O O Si Si Si Si O O O Si Si O O O O O O O O O Si O Si O O O O O O Si Si Si O Si O Si O Si O O Si O Si Si O O O O O O O Hf Hf O O O Hf O O O Hf O Hf Hf O O O O Hf O Hf O O Hf O Hf O Hf O O Hf O Hf O O O O O O Hf O O O O Hf Hf Hf O O O O O Hf O Hf O O O Hf Hf Hf O O Hf O Hf O O O O O O Na O O Na O Na Na Tb O Na Na O Tb", "tags": "01010100010011000111100111110000001010000111001100110011100000001111001121211112211112222111111121111222212212222111221122211112121121122122112111111111111111", "positions_angstrom": [[1.491, 1.993, 8.759], [2.135, 4.292, 10.018], [9.067, 2.102, 5.253], [5.869, 9.638, 10.849], [9.126, 8.83, 7.41], [2.424, 5.959, 12.095], [10.117, 4.784, 8.134], [3.852, 3.66, 6.422], [1.049, 8.034, 7.477], [5.32, 8.302, 10.051], [8.272, 7.332, 5.41], [5.706, 0.946, 7.98], [7.58, 2.214, 9.576], [0.448, 10.082, 8.965], [5.2, 6.271, 7.036], [8.322, 10.027, 5.215], [3.523, 3.583, 7.982], [0.838, 0.91, 9.783], [1.432, 4.931, 11.304], [0.316, 5.906, 10.686], [6.62, 9.412, 12.235], [2.605, 4.09, 5.509], [10.39, 8.672, 8.413], [1.922, 0.622, 10.972], [9.524, 5.068, 13.577], [8.942, 2.852, 10.24], [6.543, 9.463, 13.927], [9.804, 3.629, 12.954], [1.323, 4.971, 5.884], [8.034, 4.657, 5.607], [4.728, 7.453, 6.03], [4.507, 6.543, 8.484], [7.152, 0.854, 8.731], [3.943, 8.838, 6.326], [2.7, 7.751, 10.15], [4.949, 4.838, 6.332], [9.595, 4.213, 9.577], [9.481, 3.463, 7.43], [6.614, 1.457, 5.534], [8.233, 0.871, 7.512], [0.058, 4.29, 5.144], [7.051, 10.129, 9.776], [0.797, 3.744, 12.192], [3.969, 7.92, 9.184], [1.112, 4.947, 7.512], [1.286, 8.006, 5.865], [9.991, 1.61, 10.345], [3.75, 2.292, 10.173], [4.82, 10.1, 5.9], [6.773, 6.34, 7.297], [8.627, 3.376, 11.743], [9.759, 7.889, 9.648], [9.26, 3.594, 5.813], [5.319, 1.043, 6.389], [2.699, 3.024, 9.219], [3.275, 8.432, 12.635], [3.471, 1.167, 11.313], [9.29, 6.03, 7.495], [9.034, 8.709, 5.786], [0.013, 8.662, 5.136], [8.076, 6.075, 6.414], [2.578, 8.879, 5.476], [1.52, 6.485, 5.387], [8.101, 0.973, 5.889], [7.48, 0.153, 14.528], [2.286, 7.591, 11.758], [10.004, 7.226, 11.137], [0.693, 8.039, 11.928], [3.565, 8.89, 7.905], [4.25, 2.17, 5.993], [4.6, 0.081, 10.914], [8.56, 7.015, 11.74], [7.034, 5.57, 21.823], [6.578, 4.045, 14.15], [4.322, 5.807, 21.923], [4.708, 9.476, 18.128], [10.108, 3.786, 17.885], [5.446, 5.11, 16.882], [0.221, 5.726, 16.591], [4.438, 1.904, 21.962], [8.346, 0.455, 21.965], [2.514, 3.272, 15.214], [7.43, 4.408, 18.632], [1.573, 7.233, 17.0], [8.857, 10.569, 17.13], [7.103, 7.497, 21.136], [1.54, 3.763, 20.354], [5.4, 7.52, 22.356], [0.12, 3.687, 21.942], [0.364, 8.899, 16.512], [8.169, 2.411, 16.695], [1.454, 3.964, 16.766], [4.821, 7.16, 15.021], [1.79, 10.477, 16.833], [8.49, 1.517, 19.604], [5.743, 2.133, 15.983], [9.696, 9.277, 21.758], [0.662, 10.443, 18.615], [4.028, 5.655, 18.203], [0.85, 1.814, 16.706], [9.725, 1.832, 17.977], [8.162, 8.255, 22.529], [8.449, 6.38, 19.992], [9.312, 5.307, 21.516], [5.829, 2.154, 20.529], [6.977, 0.653, 16.586], [2.852, 2.313, 20.88], [5.032, 5.594, 20.108], [5.016, 9.946, 14.235], [2.468, 5.219, 21.36], [3.116, 0.196, 22.122], [8.621, 9.21, 20.047], [6.524, 4.075, 20.374], [2.789, 5.593, 16.634], [3.47, 9.77, 19.771], [2.524, 3.983, 18.547], [10.395, 6.967, 22.002], [4.311, 9.134, 21.592], [6.35, 7.207, 16.369], [9.52, 8.928, 18.144], [4.769, 3.854, 22.437], [5.63, 0.214, 22.082], [8.157, 3.494, 21.421], [3.634, 0.618, 17.25], [2.595, 6.91, 18.898], [9.233, 5.678, 18.187], [8.231, 7.521, 17.526], [9.523, 1.999, 21.299], [5.104, 7.413, 18.009], [0.344, 0.549, 21.91], [0.146, 7.345, 18.645], [6.842, 3.895, 16.137], [6.966, 0.314, 20.456], [3.416, 8.567, 14.675], [2.27, 10.468, 14.864], [3.015, 7.547, 21.818], [1.825, 0.417, 20.389], [6.093, 9.269, 16.564], [1.432, 7.024, 20.611], [5.936, 8.968, 20.189], [0.491, 2.088, 19.803], [0.138, 5.252, 19.926], [0.974, 8.993, 20.725], [6.215, 0.402, 18.478], [9.779, 2.309, 13.805], [7.4, 2.082, 13.343], [1.896, 7.346, 14.899], [3.083, 8.729, 16.856], [9.728, 0.354, 14.909], [7.778, 5.715, 15.802], [7.481, 7.352, 9.604], [10.254, 6.946, 14.653], [7.528, 5.9, 13.565], [7.179, 8.022, 14.392], [3.436, 5.35, 14.497], [1.424, 1.811, 13.464], [3.58, 1.73, 12.772], [3.895, 1.574, 14.987]]}, "notes_on_the_results": {"known_limit": "Where our DFT code holds a lanthanide's 4f shell in the core, it uses pslibrary's PAW files with an added f projector. That projector was set by agreement with VASP, so a repeat in VASP isn't wholly independent. "}, "run_times": ["melt and quench of 2 cells with the learned potential PET-MAD, 64 runs (158 atoms): 2,491 to 6,196 s each on 4 vCPUs (AMD EPYC, Intel Xeon).", "r²SCAN relaxation in our DFT code, 127 runs (158 atoms): 100 to 1,220 s each on 16 vCPUs (AMD EPYC, Intel Xeon).", "HSE06 single point in our DFT code, 4 runs (158 atoms): 748 to 918 s each on 16 vCPUs (Intel Xeon)."]}